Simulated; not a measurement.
{"formula": "SnSbSe4", "space_group": "P2/m", "property": "Mössbauer parameters", "of": {"nucleus": "119Sn"}, "method": {"name": "r²SCAN+rVV10", "program": "dft", "known_error": "In our tests its isomer shifts missed 27 measured ones by 0.12 mm/s on average, and its splittings were typically a quarter off, and too large for tin(II)."}, "notes": ["The parameters are for atoms at rest. Velocities are for the γ ray of 23.87 keV. The splitting has the sign of eQVzz, for the excited level's tabulated quadrupole moment Q of −132 mb (Stone, IAEA, INDC(NDS)-0833, 2021).", "The isomer shift is against CaSnO₃ or SnO₂, from the density at the nucleus by a straight line that is fitted to the measured shifts of 27 sites. How well it ranks similar crystals hasn't been tested.", "Spin–orbit coupling is left out, which can move the gradients at and beside Sn and Sb. In our tests it moved some heavy elements' by next to nothing, and Bi's in Bi₂Se₃ by over half."], "structure": {"cell": {"a": 6.698, "b": 3.82, "c": 6.251, "beta": 91.13}, "sites": [["Sn", "1a", 0, 0, 0], ["Sb", "1e", 0.5, 0.5, 0], ["Se", "2m", 0.3307, 0, 0.2609], ["Se", "2n", 0.1557, 0.5, 0.7446]], "relaxed_in": "r²SCAN+rVV10", "starting_structure": "a calculated one from the Alexandria database"}, "values": {"sites": {"Sn": {"isomer_shift_mm_per_s": 1.41, "quadrupole_splitting_mm_per_s": -0.08, "Vzz_1e21_V_per_m2": 0.93, "asymmetry": 0.06, "Vzz_axis": "towards a neighbouring Se"}}}, "ground_state": {"method": "r²SCAN+rVV10", "program": "dft", "energy_above_hull_meV_per_atom": 38, "magnetic_order": "none"}, "notes_on_the_results": {"notes": ["By Löwdin's projections, Sn's valence shell holds 1.28 s and 2.09 p electrons, of which the p orbital along the axis of Vzz holds 0.70 electrons, and the two across it 0.70 each on average. These counts move charge from anions to cations, so they compare only between sites with like neighbours, and to about 0.03 electron. In our tests an imbalance of under 0.2 electron followed the gradient poorly. In a few test crystals an s electron was worth about +3.6 mm/s of shift, and a p electron −0.4."]}, "run_times": {"this_property": ["r²SCAN+rVV10 single point with electric field gradients, 2 runs (6 atoms): 8 s (1,176 k-points) and 36 s (2,430 k-points) on 16 vCPUs.", "r²SCAN+rVV10 single point (6 atoms, 560 k-points): 11 s on 16 vCPUs (AMD EPYC).", "Together these used 15 vCPU-minutes."]}}